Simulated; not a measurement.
{"formula": "V6FeRh", "space_group": "Cmmm", "property": "magnetic moments under pressure", "method": {"name": "r²SCAN, from cells of slightly less and more volume with the shape and atoms relaxed, at 0 K", "program": "dft", "known_error": "In our tests of r²SCAN on three strongly magnetic metals, the net moment's fall with pressure was within 12% of the measured one in two of them, but three times too small in YFe₂, and in 29 crystals whose d ln m/d ln V was 1 or more, another meta-GGA found no magnetic order in half, and typically differed by a factor of two in the rest."}, "notes": ["The remaining notes are on the crystal's structure and ground state.", "r²SCAN puts the magnetic metals Cr, Fe and Co too low in energy beside many of their compounds, so one that has been made can seem unstable, most of all where that element is among its competing phases.", "r²SCAN can give a metal moments that are too large, or that the real one lacks, and can choose the wrong order."], "structure": {"cell": {"a": 5.942, "b": 8.375, "c": 4.165}, "sites": [["V", "4e", 0.25, 0.25, 0], ["V", "4h", 0.2427, 0, 0.5], ["V", "4j", 0, 0.2482, 0.5], ["Fe", "2a", 0, 0, 0], ["Rh", "2b", 0.5, 0, 0]], "relaxed_in": "r²SCAN", "starting_structure": "a calculated one from the Alexandria database"}, "values": {"log_moment_slope_with_log_volume": 7.29, "hydrostatic_bulk_modulus_GPa": 172}, "ground_state": {"method": "r²SCAN", "program": "dft", "energy_above_hull_meV_per_atom": 42, "magnetic_order": "ferrimagnetic"}, "notes_on_the_results": {"notes": ["With 2% less and more volume (steps of 0.02 in ln V), and the shape and atoms relaxed, in the same magnetic order, the pressure changes by +3.66 and −3.24 GPa, which is a bulk modulus of 172 GPa. Each 1% of volume changes a by 0.35%, b by 0.32% and c by 0.33%.", "The integral of the spin density's size, which is 0.78 μB per atom, changes by −14.38% when squeezed and by +14.77% when stretched, so d ln m/d ln V is 7.29. The net moment changes by −0.040 and +0.012 μB per formula unit."]}, "run_times": {"this_property": ["r²SCAN relaxation in a fixed cell, 6 runs (8 atoms, 864 k-points, spin-polarised): from 14 s (2 steps) to 53 s (5 steps) on 16 vCPUs, summing to 3.4 min."]}}